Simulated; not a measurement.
{"formula": "Sr4Ta2O9", "space_group": "P6_3/m", "property": "point defect", "of": {"defect": "interstitial H"}, "method": {"name": "HSE06 supercell at one k-point, with the atoms held where r²SCAN left them after a search in PBEsol, and corrected for its size", "program": "VASP 6.6.1, with our DFT code for the band gap and the permittivities, and pydefect 0.10.1 for the correction", "known_error": "Hydrogen's levels were 0.09 eV from measured ones on average in eight semiconductors, though in wide gaps it came out deep where a shallow state is also seen."}, "notes": ["Charges from +1 to −1 were calculated, in a supercell of 90 atoms whose images lie 10.2 Å apart. There, at one mean-value k-point, away from Γ, VASP relaxed twelve defect structures with PBEsol, and then, with r²SCAN, the best at each charge that the defect held. A relaxation stops, often at its first step in the second functional, once it is predicted to gain under 4 meV more in the first or 8 meV in the second, and that gain is counted. One that runs out of steps may have up to 50 meV left. The size correction (after Kumagai and Oba) uses a static permittivity of 15 to 24 by axis.", "Only its likeliest places were calculated, so a lower one may have been missed. Only the nearest neighbours are listed, so longer bonds may be left out.", "In such a compound of Ta, HSE06's gap may be too wide as well as too narrow, and the levels' depths err with it.", "The remaining notes are on the crystal's structure and ground state.", "In a wide-gap oxide of Ti, V, Nb, Ta, Mo or W, the gap in r²SCAN is typically 0 to 15% below the measured edge of absorption, by our tests."], "structure": {"cell": {"a": 5.885, "c": 15.69}, "sites": [["Sr", "2a", 0, 0, 0.25], ["Sr", "2b", 0, 0, 0], ["Sr", "4f", "1/3", "2/3", 0.1375], ["Ta", "4f", "1/3", "2/3", 0.6548], ["O", "6h", 0.4495, 0.04, 0.25], ["O", "12i", 0.0823, 0.3506, 0.6029]], "relaxed_in": "r²SCAN", "starting_structure": "a calculated one from the Alexandria database"}, "values": {"host_band_gap_eV": 5.89, "stable_charges": [1, -1], "transition_levels": [{"charges": "+1/-1", "above_valence_band_eV": 3.92, "below_conduction_band_eV": 1.97}]}, "ground_state": {"method": "r²SCAN", "program": "our DFT code", "energy_above_hull_meV_per_atom": 7, "magnetic_order": "none"}, "notes_on_the_results": {"notes": ["VASP then ran HSE06 on three of the defect's structures and on the perfect cell, with the atoms held. Those are the states that were stable in r²SCAN or might become so, and the hybrid hasn't tested any other charge. The valence-band top is the perfect cell's highest level, moved by r²SCAN's step from its k-point to the true top, and the gap of 5.9 eV is HSE06's by our DFT code. These values leave out spin–orbit coupling, which narrows the ground state's gap by 0.03 eV.", "As the Fermi level rises through the gap, the defect's charge goes from +1 to −1. (+1/−1) lies 3.92 eV above the valence-band top and 1.97 eV below the conduction-band bottom. It takes more than one electron at once (negative U), and there the charge 0 lies 0.93 eV higher.", "Counting from the valence-band top, the study from r²SCAN's energies, in the same gap, has (+1/−1) at 3.79 eV.", "At a charge of +1, it has 1 O at 1.03 Å, and 2 O atoms have moved 0.6 to 0.8 Å towards it. At a charge of −1, it has 1 Ta at 1.93 Å and 1 Sr at 2.43 Å.", "The remaining notes are on the crystal's structure and ground state.", "The crystal lies 7 meV per atom above another structure of this formula, one from Alexandria in space group P2_1/c."]}, "run_times": {"this_property": ["Our DFT code, HSE06 single point with band energies (30 atoms, 32 k-points, bands at 2 k-points): 2.7 min on 16 vCPUs (AMD EPYC).", "Our DFT code, r²SCAN single point with band energies (30 atoms, 50 k-points, bands at 4 k-points): 17 s on 4 vCPUs (AMD EPYC).", "Our DFT code, r²SCAN DFPT Γ-point phonons, permittivity and Born charges with their ground state (30 atoms, 32 k-points, further k-points of its own for the field's response): 62 s on 16 vCPUs (AMD EPYC).", "pydefect, finite-size charge corrections, 14 runs: 2 to 3 s each on 4 vCPUs (AMD EPYC), summing to 34 s.", "Its runs, timed or not, include those on the perfect crystal, and the semilocal search for the defect's structures."]}}